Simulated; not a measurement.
{"material": "Ru(0001) on Al₂SiO₅(101) (andalusite structure)", "family": "metal films on oxides and halides", "design": {"metal": "Ru(0001)", "substrate": "Al2SiO5(101)"}, "interface": "Ru(0001) on Al₂SiO₅(101) (andalusite structure)", "metal_structure": "hcp", "model": "A clean film on a clean face, at 0 K. It is strained to a common cell with at least six of its atoms to a layer, and never to a smaller one or a multiple of that, even where the two lattices match, so it usually meets the face at many different sites. The work of adhesion is the work to part them, or twice the metal's surface energy if that is less. The contact angle follows from it by the Young–Dupré equation.", "method": "r²SCAN+rVV10 with PAW at 450 eV, in the DFT code. The learned potential PET-MAD searched for the face's reconstruction and the film's placing, and DFT relaxed the lowest that it found, with the ceramic's lower half held and the film's outer layers rigid. There is no dipole correction. Each material's crystal and surface energy, and an insulator's band edges, were calculated once beforehand, and aren't among this design's timed runs.", "check_against_measurements": {"summary": "The work of adhesion was compared with published wetting, mostly read at second hand (Harding 1970, Ogino 1973, Li 1992, Gladkikh 2015, and others). Nearly all is of liquid drops, whose works were divided by 0.78, the median ratio of the liquids' measured tensions to the calculated surface energies. On 46 pairs, changes were 0.73 J/m² off, against 0.84 for predicting none, but changes of substrate alone were no better than predicting none, and Fe, Co and Ni on silica came out about 1 J/m² too low. So the least change is supported only for a change of metal. A single contact angle, fitted to all pairs, does better, at 0.60. Pairs that reacted in the laboratory were left out, though some are allowed here, such as Ti on MgO. The angle was not scored, and the height and the barrier are unchecked. Three pairs that were found later, on Y₂O₃ and BaTiO₃, were missed by 0.4 to 0.6 J/m², and leave those figures nearly as they are. Only 16 of the listed crystals were compared, so the rest are unchecked, as are films of Sb, Bi and compounds.", "properties": {"work of adhesion": {"bar": "missed, with an error in a change of 0.73 J/m² where at most 0.45 was allowed, and 73% of signs right where 80% were needed", "least_change_taken_as_resolved": "0.8 J/m²"}}, "failed": {"a work of adhesion's change between two substrates": "an error in a change of 0.68 J/m², against a bar of 0.45 and 0.60 for predicting no change"}}, "work_of_adhesion_J_per_m2": 1.15, "work_to_part_J_per_m2": 1.15, "work_to_part_before_sides_relax_J_per_m2": 2.2, "work_to_part_by_PET_MAD_J_per_m2": 0.52, "given_back_as_sides_relax_J_per_m2": {"film": 0.05, "ceramic": 0.99}, "contact_angle_degrees": 130, "metal_surface_energy_J_per_m2": 3.24, "ceramic_surface_energy_mean_of_both_faces_J_per_m2": 1.45, "first_layer_above_highest_ceramic_atom_angstrom": 1.81, "first_layer_to_nearest_ceramic_atom": {"Ru–O": {"least_angstrom": 2.13, "mean_angstrom": 2.8, "film_atoms": 12, "film_atoms_near_the_least": 6, "near_means_within_angstrom": 0.35}, "Ru–Si": {"least_angstrom": 3.08, "mean_angstrom": 3.75, "film_atoms": 12, "film_atoms_near_the_least": 6, "near_means_within_angstrom": 0.35}, "Ru–Al": {"least_angstrom": 2.99, "mean_angstrom": 3.48, "film_atoms": 12, "film_atoms_near_the_least": 6, "near_means_within_angstrom": 0.35}}, "in_the_top_angstrom_of_a_cell_of_the_bare_face": "4 O, 2 Si and 2 Al", "area_angstrom2": 75.2, "film_principal_strains": [0.0225, -0.0257], "angle_as_laid_between_film_shortest_in_plane_bond_and_face_shortest_repeat_degrees": 0.0, "k_mesh": [3, 3, 1], "electron_barrier_with_HSE06_edges_eV": 2.91, "ceramic_HSE06_gap_on_its_mesh_eV": 6.85, "barrier_range_over_the_middle_atoms_eV": 0.58, "barrier_definition": "The bulk's HSE06 conduction edge, lined up on the electrostatic potential at the slab's middle atoms, less the slab's r²SCAN+rVV10 Fermi level. The range is the span of those atoms' line-ups. That span is between single sites of a thin, relaxed slab, and isn't the mean's error. In 173 test designs the innermost atoms alone moved the mean by at most about 0.25 eV.", "bulk_HSE06_and_r2SCAN_edges_seconds_on_16_CPUs": 148, "crystals": ["Al₂SiO₅ is indexed in Pnnm, with a = 7.768 Å, b = 7.879 Å, c = 5.551 Å, as DFT relaxed it. It started from the Crystallography Open Database's entry 2101671, which PET-MAD relaxed first."], "structure_relaxed_by_PET_MAD": {"cell_angstrom": [[0.0, 7.879, 0.0], [-9.548, 0.0, 0.0], [0.0, 0.0, 27.919]], "elements": ["O", "O", "O", "O", "Si", "Si", "Al", "Al", "Al", "Al", "O", "O", "O", "O", "O", "O", "O", "O", "O", "O", "O", "O", "Al", "Al", "Al", "Al", "Si", "Si", "O", "O", "O", "O", "O", "O", "O", "O", "Si", "Si", "Al", "Al", "Al", "Al", "O", "O", "O", "O", "O", "O", "O", "O", "O", "O", "O", "O", "Al", "Al", "Al", "Al", "Si", "Si", "O", "O", "O", "O", "Ru", "Ru", "Ru", "Ru", "Ru", "Ru", "Ru", "Ru", "Ru", "Ru", "Ru", "Ru", "Ru", "Ru", "Ru", "Ru", "Ru", "Ru", "Ru", "Ru", "Ru", "Ru", "Ru", "Ru", "Ru", "Ru", "Ru", "Ru", "Ru", "Ru", "Ru", "Ru", "Ru", "Ru", "Ru", "Ru", "Ru", "Ru", "Ru", "Ru", "Ru", "Ru", "Ru", "Ru", "Ru", "Ru", "Ru", "Ru"], "positions_angstrom": [[-2.531, 2.836, 5.5], [-7.305, 1.103, 5.501], [-9.317, 2.972, 5.743], [-4.543, 0.967, 5.743], [-8.151, 2.102, 6.405], [-3.377, 1.837, 6.405], [-6.015, 0.348, 6.413], [-1.241, 3.59, 6.412], [-2.513, 6.768, 7.293], [-7.286, 5.05, 7.292], [-7.08, 3.266, 6.986], [-2.306, 0.673, 6.986], [-6.903, 6.795, 7.153], [-2.129, 5.022, 7.153], [-4.192, 6.745, 7.666], [-8.966, 5.073, 7.666], [-8.707, 1.139, 7.701], [-3.933, 2.8, 7.701], [-6.07, 1.129, 8.038], [-1.296, 2.809, 8.038], [-5.854, 4.717, 8.269], [-1.08, 7.101, 8.269], [-5.653, 2.854, 8.237], [-0.879, 1.085, 8.238], [-7.319, 0.048, 8.715], [-2.545, 3.891, 8.714], [-4.902, 5.906, 8.825], [-0.128, 5.912, 8.825], [-3.765, 5.032, 9.601], [-8.539, 6.787, 9.601], [-5.779, 6.835, 9.797], [-1.005, 4.984, 9.798], [-0.843, 1.054, 10.108], [-5.617, 2.884, 10.109], [-2.854, 2.823, 10.305], [-7.628, 1.114, 10.306], [-1.722, 1.97, 11.132], [-6.497, 1.968, 11.134], [-8.92, 7.896, 11.089], [-4.148, 3.92, 11.087], [-0.973, 5.0, 11.602], [-5.746, 6.817, 11.602], [-0.807, 3.137, 11.785], [-5.581, 0.801, 11.786], [-5.411, 5.036, 11.782], [-0.636, 6.78, 11.784], [-7.505, 6.841, 12.068], [-2.732, 4.976, 12.066], [-2.374, 1.07, 12.365], [-7.148, 2.867, 12.368], [-9.228, 1.071, 12.608], [-4.454, 2.867, 12.607], [-9.058, 4.694, 12.735], [-4.282, 7.125, 12.733], [-8.922, 2.824, 12.937], [-4.148, 1.115, 12.936], [-0.931, 7.807, 13.27], [-5.701, 4.013, 13.271], [-3.355, 5.899, 13.256], [-8.13, 5.919, 13.259], [-6.894, 5.162, 13.988], [-2.118, 6.652, 13.987], [-9.049, 6.864, 14.214], [-4.278, 4.954, 14.208], [-6.892, 7.253, 16.131], [-9.34, 8.546, 16.011], [-2.191, 7.186, 16.051], [-4.556, 8.533, 15.982], [-6.95, 9.845, 16.011], [-9.33, 11.141, 15.982], [-2.174, 9.833, 16.012], [-4.567, 11.123, 16.014], [-6.965, 12.489, 16.049], [-9.324, 5.919, 16.118], [-2.122, 12.422, 16.127], [-4.548, 5.872, 16.119], [-5.372, 7.223, 18.149], [-7.761, 8.536, 18.146], [-10.17, 7.224, 18.126], [-2.999, 8.526, 18.105], [-5.365, 9.831, 18.073], [-7.772, 11.147, 18.104], [-10.138, 9.841, 18.074], [-2.988, 11.138, 18.145], [-5.396, 12.448, 18.125], [-7.775, 5.886, 18.151], [-10.146, 12.448, 18.146], [-3.0, 5.908, 18.151], [-6.954, 7.21, 20.291], [-9.34, 8.523, 20.291], [-2.18, 7.21, 20.291], [-4.567, 8.523, 20.291], [-6.954, 9.836, 20.291], [-9.34, 11.149, 20.291], [-2.18, 9.836, 20.291], [-4.567, 11.149, 20.291], [-6.954, 12.462, 20.291], [-9.34, 5.896, 20.291], [-2.18, 12.462, 20.291], [-4.567, 5.896, 20.291], [-5.362, 7.21, 22.419], [-7.749, 8.523, 22.419], [-10.136, 7.21, 22.419], [-2.975, 8.523, 22.419], [-5.362, 9.836, 22.419], [-7.749, 11.149, 22.419], [-10.136, 9.836, 22.419], [-2.975, 11.149, 22.419], [-5.362, 12.462, 22.419], [-7.749, 5.896, 22.419], [-10.136, 12.462, 22.419], [-2.975, 5.896, 22.419]]}, "structure_relaxed_by_DFT": {"cell_angstrom": [[0.0, 7.879, 0.0], [-9.548, 0.0, 0.0], [0.0, 0.0, 27.919]], "elements": ["O", "O", "O", "O", "Si", "Si", "Al", "Al", "Al", "Al", "O", "O", "O", "O", "O", "O", "O", "O", "O", "O", "O", "O", "Al", "Al", "Al", "Al", "Si", "Si", "O", "O", "O", "O", "O", "O", "O", "O", "Si", "Si", "Al", "Al", "Al", "Al", "O", "O", "O", "O", "O", "O", "O", "O", "O", "O", "O", "O", "Al", "Al", "Al", "Al", "Si", "Si", "O", "O", "O", "O", "Ru", "Ru", "Ru", "Ru", "Ru", "Ru", "Ru", "Ru", "Ru", "Ru", "Ru", "Ru", "Ru", "Ru", "Ru", "Ru", "Ru", "Ru", "Ru", "Ru", "Ru", "Ru", "Ru", "Ru", "Ru", "Ru", "Ru", "Ru", "Ru", "Ru", "Ru", "Ru", "Ru", "Ru", "Ru", "Ru", "Ru", "Ru", "Ru", "Ru", "Ru", "Ru", "Ru", "Ru", "Ru", "Ru", "Ru", "Ru"], "positions_angstrom": [[-2.531, 2.836, 5.5], [-7.305, 1.103, 5.501], [-9.317, 2.972, 5.743], [-4.543, 0.967, 5.743], [-8.151, 2.102, 6.405], [-3.377, 1.837, 6.405], [-6.015, 0.348, 6.413], [-1.241, 3.59, 6.412], [-2.513, 6.768, 7.293], [-7.286, 5.05, 7.292], [-7.08, 3.266, 6.986], [-2.306, 0.673, 6.986], [-6.903, 6.795, 7.153], [-2.129, 5.022, 7.153], [-4.192, 6.745, 7.666], [-8.966, 5.073, 7.666], [-8.707, 1.139, 7.701], [-3.933, 2.8, 7.701], [-6.07, 1.129, 8.038], [-1.296, 2.809, 8.038], [-5.854, 4.717, 8.269], [-1.08, 7.101, 8.269], [-5.653, 2.854, 8.237], [-0.879, 1.085, 8.238], [-7.319, 0.048, 8.715], [-2.545, 3.891, 8.714], [-4.902, 5.906, 8.825], [-0.128, 5.912, 8.825], [-3.765, 5.032, 9.601], [-8.539, 6.787, 9.601], [-5.779, 6.835, 9.797], [-1.005, 4.984, 9.798], [-0.849, 1.059, 10.094], [-5.623, 2.88, 10.094], [-2.859, 2.82, 10.292], [-7.633, 1.119, 10.292], [-1.728, 1.97, 11.131], [-6.502, 1.969, 11.131], [-8.92, 7.904, 11.087], [-4.146, 3.914, 11.086], [-0.97, 4.993, 11.6], [-5.744, 6.825, 11.599], [-0.817, 3.139, 11.786], [-5.591, 0.8, 11.785], [-5.416, 5.042, 11.755], [-0.642, 6.776, 11.756], [-7.508, 6.86, 12.045], [-2.734, 4.958, 12.043], [-2.39, 1.057, 12.348], [-7.164, 2.882, 12.348], [-9.252, 1.069, 12.589], [-4.479, 2.869, 12.588], [-9.051, 4.71, 12.704], [-4.277, 7.108, 12.703], [-8.947, 2.822, 12.976], [-4.173, 1.117, 12.974], [-0.969, 7.799, 13.211], [-5.742, 4.02, 13.211], [-3.364, 5.88, 13.224], [-8.137, 5.938, 13.226], [-6.887, 5.207, 13.968], [-2.113, 6.61, 13.965], [-9.053, 6.888, 14.186], [-4.279, 4.928, 14.182], [-6.912, 7.236, 16.057], [-9.334, 8.522, 15.97], [-2.197, 7.198, 16.01], [-4.549, 8.545, 15.914], [-6.937, 9.846, 15.948], [-9.323, 11.121, 15.912], [-2.165, 9.821, 15.948], [-4.562, 11.141, 15.971], [-6.972, 12.468, 16.007], [-9.328, 5.907, 16.061], [-2.138, 12.43, 16.056], [-4.552, 5.879, 16.063], [-5.373, 7.224, 18.062], [-7.761, 8.531, 18.052], [-10.16, 7.214, 18.063], [-3.005, 8.533, 18.036], [-5.371, 9.831, 17.998], [-7.778, 11.133, 18.035], [-10.146, 9.835, 17.999], [-2.987, 11.135, 18.053], [-5.387, 12.452, 18.063], [-7.773, 5.886, 18.078], [-10.146, 12.441, 18.06], [-2.998, 5.9, 18.078], [-6.955, 7.206, 20.178], [-9.342, 8.52, 20.178], [-2.181, 7.206, 20.178], [-4.568, 8.52, 20.178], [-6.955, 9.833, 20.178], [-9.342, 11.146, 20.178], [-2.181, 9.833, 20.178], [-4.568, 11.146, 20.178], [-6.955, 12.459, 20.178], [-9.342, 5.893, 20.178], [-2.181, 12.459, 20.178], [-4.568, 5.893, 20.178], [-5.364, 7.206, 22.306], [-7.75, 8.52, 22.306], [-10.137, 7.206, 22.306], [-2.977, 8.52, 22.306], [-5.364, 9.833, 22.306], [-7.75, 11.146, 22.306], [-10.137, 9.833, 22.306], [-2.977, 11.146, 22.306], [-5.364, 12.459, 22.306], [-7.75, 5.893, 22.306], [-10.137, 12.459, 22.306], [-2.977, 5.893, 22.306]]}, "run_times": ["search of a film's placings with PET-MAD (112 atoms): 85 s on 16 vCPUs (Intel Xeon).", "r²SCAN+rVV10 relaxation of a slab, 5 runs (48 to 112 atoms): 44 to 365 s each on 16 vCPUs (AMD EPYC, Intel Xeon).", "r²SCAN+rVV10 levels of a slab (112 atoms): 66 s on 16 vCPUs (AMD EPYC)."]}